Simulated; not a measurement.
{"formula": "Sc3MgPt2", "space_group": "P4/mmm", "property": "relaxed structure and formation energy", "method": {"name": "r²SCAN", "program": "our DFT code", "known_error": "On alloys and other crystals with few anions or none in our tests, it missed measured formation enthalpies by 0.05 eV per atom and volumes by 1.5% on average. Its competing phases and elements may have used any of our builds. Put on one zero, their energies agreed within 0.13 meV per atom in nine of ten, but about one magnetic run in fifty ended in another state."}, "notes": ["The values with spin–orbit coupling rest on a further run, with no atom moved. All the others leave it out. In our tests on six compounds, our DFT code and VASP differed by 0.01 eV per atom on average in the coupling's effect on the formation energy.", "The hull is built from a list of measured and predicted phases of these elements, in the same method. Most of those were relaxed by a learned potential and then loosely by DFT, which in a few left the potential's cell as it was.", "In our tests the cohesive energies of 22 transition metals missed by 0.4 eV per atom on average, and a compound carries its elements' errors in proportion.", "The states at the Fermi level are averaged over about 0.1 eV.", "A label such as Sc1 counts that element's sites, in the structure's order.", "The formation energy is relative to hcp Sc (ferromagnetic in r²SCAN, unlike the real metal; the moments lower that metal by about 40 meV per Sc atom), hcp Mg and fcc Pt."], "values": {"formation_energy_eV_per_atom": -0.909, "energy_above_hull_meV_per_atom": 90, "cohesive_energy_eV_per_atom": 5.1, "band_gap_eV": 0.0, "states_at_fermi_level_per_eV_per_atom": 0.56, "unenhanced_sommerfeld_coefficient_mJ_per_K2_per_mol_of_atoms": 1.33, "density_g_per_cm3": 7.9, "volume_Å3_per_atom": 19.24, "magnetic_order": "none", "formation_energy_with_spin_orbit_eV_per_atom": -0.896, "band_gap_with_spin_orbit_eV": 0.0, "states_at_fermi_level_with_spin_orbit_per_eV_per_atom": 0.55, "dimensions_of_bonding": 3, "is_polar": false, "nearest_neighbours_Å": {"Sc–Pt": 2.82, "Sc–Mg": 3.08}, "neighbours": {"Sc1": "8 Pt at 2.88 Å and 6 Sc (2 at 3.08 and 4 at 3.39 Å)", "Sc2": "4 Pt at 2.82 Å, 4 Mg at 3.08 Å and 5 Sc (1 at 3.08 and 4 at 3.39 Å)", "Mg": "8 Sc at 3.08 Å, 4 Mg at 3.39 Å and 2 Pt at 3.42 Å", "Pt": "8 Sc (4 at 2.82 and 4 at 2.88 Å), 5 Pt (1 at 3.20 and 4 at 3.39 Å) and 1 Mg at 3.42 Å"}, "lowest_mixture_of_other_formulas": [{"formula": "Sc2Pt", "space_group": "Pnma", "share_of_atoms": 0.5, "formation_energy_eV_per_atom": -1.047, "structure_is_from": "the Materials Project"}, {"formula": "ScMgPt", "space_group": "Pnma", "share_of_atoms": 0.5, "formation_energy_eV_per_atom": -0.952, "structure_is_from": "our own calculations"}], "energy_above_that_mixture_meV_per_atom": 90}, "structure": {"cell": {"a": 3.391, "c": 10.036}, "sites": [["Sc", "1a", 0, 0, 0], ["Sc", "2g", 0, 0, 0.3071], ["Mg", "1d", 0.5, 0.5, 0.5], ["Pt", "2h", 0.5, 0.5, 0.1595]], "relaxed_in": "r²SCAN", "before_relaxation": {"source": "a calculated one from the Alexandria database", "space_group": "P4/mmm", "cell": {"a": 3.288, "c": 11.039}, "sites": [["Sc", "1a", 0, 0, 0], ["Sc", "2g", 0, 0, 0.2986], ["Mg", "1d", 0.5, 0.5, 0.5], ["Pt", "2h", 0.5, 0.5, 0.156]]}}, "notes_on_the_results": {"notes": ["DFT reaches this structure both by itself and after a learned potential has taken the relaxation's first steps. No distortion of lower symmetry was looked for, except any that an order of spins or orbitals brings, so the crystal may be unstable against one.", "Another structure of this formula, one from Alexandria in space group Pmc2_1, lies 73 meV per atom below the crystal. That structure has a formation energy of −0.982 eV per atom and 20.0 Å³ per atom, and is listed with 12 atoms in its primitive cell. On its own mesh of k-points, that structure's gap is zero in r²SCAN.", "No lower state came from starting with parallel spins."]}, "run_times": {"relaxation_and_ground_state": ["The learned potential PET-MAD, first guess at the structure, which DFT may not use (6 atoms): 11 s on 4 vCPUs (AMD EPYC).", "Our DFT code, r²SCAN single point, 6 runs (6 atoms): from 6 s (288 k-points, light settings) to 16 s (288 k-points, spin-polarised, light settings) on 4 vCPUs (Intel Xeon), summing to 74 s.", "Our DFT code, r²SCAN relaxation, 4 runs (6 atoms): from 7 s (128 k-points, 2 steps) to 28 s (128 k-points, spin-polarised, 7 steps) on 4 vCPUs (Intel Xeon), summing to 77 s.", "Our DFT code, r²SCAN single point with band energies (6 atoms, 384 k-points, bands at 196 k-points): 12 s on 4 vCPUs (Intel Xeon).", "Our DFT code, r²SCAN single point with density of states (6 atoms, 144 k-points, 1,152-point k-mesh for the density of states): 12 s on 4 vCPUs (Intel Xeon).", "Our DFT code, r²SCAN+SOC single point with density of states (6 atoms, 144 k-points, 1,152-point k-mesh for the density of states): 15 s on 16 vCPUs (Intel Xeon).", "Together these used 16 vCPU-minutes."]}}